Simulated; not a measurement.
{"formula": "Zr6AlTe2", "space_group": "P-62m", "property": "phonon spectrum", "method": {"name": "harmonic phonons by finite displacements in r²SCAN", "program": "The DFT code for the forces and phonopy 4.13 for the interpolation, with our own scripts for the force constants and sums", "known_error": "In our tests on crystals that r²SCAN makes metals without moments, the entropy at 298 K was typically 2% from the measured one and at worst 13% too low (13 crystals), the highest optical frequency at Γ, without any longitudinal shift, typically 4% and at worst 14% (14), and the zone's boundary wasn't tested."}, "notes": ["The force constants are from frozen waves at 6 distinct wavevectors, on a superlattice that is at least 15 Å across.", "The electrons are smeared by 0.15 eV, which weakens any anomaly that comes from the Fermi surface.", "The sums over the modes are given whether or not the crystal survives to each temperature, and leave out anharmonicity, thermal expansion and the electrons' part.", "The k-points can move a metal's low modes far: in our tests a denser mesh raised one by half in one metal, and made a large imaginary one real in another.", "An instability that the Fermi surface causes between the calculated wavevectors could be missed, as could a weak one to a uniform strain.", "The Debye temperature is that of a Debye spectrum with the same mean frequency, and can lie far from the usual one, which rests on the sound waves.", "The dispersion's lines are in the reciprocal axes of the conventional cell, and run from Γ up to the wave that doubles the primitive cell. A point with * is interpolated, which is least sure for the lowest branches, and can make a real mode imaginary.", "The values leave out spin–orbit coupling."], "structure": {"cell": {"a": 7.597, "c": 3.984}, "sites": [["Zr", "3f", 0.4066, 0, 0], ["Zr", "3g", 0.7559, 0, 0.5], ["Al", "1a", 0, 0, 0], ["Te", "2d", "1/3", "2/3", 0.5]], "relaxed_in": "r²SCAN", "starting_structure": "a calculated one from the Alexandria database"}, "values": {"has_imaginary_modes": false, "highest_frequency_cm-1": 430, "optical_frequencies_at_gamma_cm-1": [61, 61, 108, 108, 108, 115, 115, 127, 127, 133, 134, 134, 160, 164, 173, 173, 185, 185, 202, 202, 209, 312, 312, 419], "frequencies_at_zone_boundary_cm-1": {"M": [50, 55, 66, 73, 76, 101, 105, 106, 119, 121, 123, 134, 137, 138, 150, 155, 157, 160, 172, 176, 187, 194, 194, 219, 307, 310, 420], "L": [75, 78, 80, 89, 89, 97, 97, 104, 121, 130, 133, 137, 139, 142, 148, 154, 160, 163, 167, 177, 186, 193, 203, 209, 306, 308, 428], "A": [82, 82, 87, 87, 89, 108, 108, 116, 117, 117, 127, 144, 144, 144, 146, 153, 153, 158, 170, 172, 197, 197, 206, 206, 306, 306, 430]}, "dispersion_cm-1": {"(ζ, 0, 0)": {"ζ = 0": [0, 0, 0, 61, 61, 108, 108, 108, 115, 115, 127, 127, 133, 134, 134, 160, 164, 173, 173, 185, 185, 201, 201, 209, 312, 312, 419], "ζ = 1/4*": [30, 36, 59, 62, 71, 100, 104, 107, 116, 121, 126, 128, 134, 135, 143, 158, 159, 172, 174, 176, 186, 196, 199, 215, 310, 311, 420], "ζ = 1/2": [50, 55, 66, 73, 76, 101, 105, 106, 119, 121, 123, 134, 137, 138, 150, 155, 157, 160, 172, 176, 187, 194, 194, 219, 307, 310, 420]}, "(ζ, ζ, 0)": {"ζ = 0": [0, 0, 0, 61, 61, 108, 108, 108, 115, 115, 127, 127, 133, 134, 134, 160, 164, 173, 173, 185, 185, 201, 201, 209, 312, 312, 419], "ζ = 1/3*": [55, 70, 70, 74, 85, 85, 99, 104, 117, 117, 131, 131, 139, 150, 150, 150, 159, 159, 174, 174, 190, 192, 192, 218, 308, 308, 421], "ζ = 1/2": [50, 55, 66, 73, 76, 101, 105, 106, 119, 121, 123, 134, 137, 138, 150, 155, 157, 160, 172, 176, 187, 194, 194, 219, 307, 310, 420]}, "(0, 0, ζ)": {"ζ = 0": [0, 0, 0, 61, 61, 108, 108, 108, 115, 115, 127, 127, 133, 134, 134, 160, 164, 173, 173, 185, 185, 201, 201, 209, 312, 312, 419], "ζ = 1/4": [56, 56, 77, 77, 89, 93, 116, 116, 118, 128, 128, 134, 134, 137, 148, 150, 150, 161, 164, 192, 200, 200, 202, 202, 310, 310, 425], "ζ = 1/2": [82, 82, 87, 87, 89, 108, 108, 116, 117, 117, 127, 144, 144, 144, 146, 153, 153, 158, 170, 172, 197, 197, 206, 206, 306, 306, 430]}}, "density_of_states": {"bin_width_cm-1": 25, "percent_of_modes": [0, 1, 7, 14, 14, 20, 15, 12, 6, 0, 0, 0, 7, 0, 0, 0, 2, 2]}, "mean_frequency_cm-1": 158, "mean_frequency_by_element_cm-1": {"Zr": 142, "Al": 307, "Te": 131}, "debye_temperature_of_the_mean_frequency_K": 303, "widest_gap_cm-1": 107, "branch_groups": [{"branches": 24, "range_cm-1": [0, 219], "kinetic_energy_percent": {"Zr": 73, "Te": 25}}, {"branches": 2, "range_cm-1": [306, 312], "kinetic_energy_percent": {"Al": 77, "Zr": 22}}, {"branches": 1, "range_cm-1": [419, 430], "kinetic_energy_percent": {"Al": 90, "Zr": 10}}], "zero_point_energy_meV_per_atom": 29.4, "vibrational_free_energy_meV_per_atom": {"50 K": 29, "100 K": 25, "200 K": 4, "298 K": -27, "600 K": -167, "1000 K": -412}, "vibrational_entropy_J_per_K_mol_atoms": {"50 K": 3.7, "100 K": 12.4, "200 K": 26.1, "298 K": 35.3, "600 K": 52.2, "1000 K": 64.8}, "isochoric_heat_capacity_J_per_K_mol_atoms": {"50 K": 8.2, "100 K": 16.8, "200 K": 22.1, "298 K": 23.5, "600 K": 24.6, "1000 K": 24.8}, "isochoric_specific_heat_at_298_K_J_per_g_K": 0.255, "mean_on_site_force_constant_N_per_m": {"Zr": 124, "Al": 168, "Te": 147}, "rms_displacement_along_one_axis_at_298_K_Å": {"Zr": 0.081, "Al": 0.092, "Te": 0.077}, "rms_displacement_along_one_axis_at_0_K_Å": {"Zr": 0.039, "Al": 0.052, "Te": 0.035}, "rms_displacement_by_axis_at_298_K_Å": {"Zr": {"c": 0.081, "perpendicular to c": 0.081}, "Al": {"c": 0.072, "perpendicular to c": 0.101}, "Te": {"c": 0.074, "perpendicular to c": 0.078}}}, "ground_state": {"method": "r²SCAN", "program": "dft", "energy_above_hull_meV_per_atom": 5, "magnetic_order": "none"}, "notes_on_the_results": {"notes": ["The zone's boundary is listed only where a wave doubles the cell. The softest mode there has 59% of its kinetic energy on Zr and 41% on Te, and moves the atoms mostly perpendicular to c."]}, "run_times": {"this_property": ["r²SCAN single point (9 atoms, 768 k-points): 25 s on 4 vCPUs (AMD EPYC).", "r²SCAN single point, 39 runs: from 22 s (9 atoms, 768 k-points) to 2.9 min (36 atoms, 192 k-points) on 16 vCPUs (AMD EPYC), summing to 46 min.", "phonopy, phonon spectrum and thermal properties from given force constants (9 atoms): 2 s on 4 vCPUs (AMD EPYC).", "phonopy, phonon density of states from given force constants (9 atoms): 2 s on 4 vCPUs (AMD EPYC).", "phonopy, phonon dispersion from given force constants (9 atoms): 2 s on 4 vCPUs (AMD EPYC).", "Together these used 12 vCPU-hours."]}}